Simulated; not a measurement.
{"formula": "SmMn2Ge2", "space_group": "I4/mmm", "property": "orbital make-up of the electronic states", "method": {"name": "r²SCAN, with Löwdin's projections of the states", "program": "our DFT code", "known_error": "In our tests on 61 crystals, our DFT code and VASP agreed within 0.05 eV on a centre and 1 point on a share nine times in ten, but another choice of orbitals often changes a share by 10 to 60% of itself, and typically moves a centre by 0.1 eV, or by 0.3 for an early metal's d and 0.7 for a metal's p."}, "notes": ["Our DFT code projects the states on free atoms' orbitals, made orthogonal by Löwdin's method, and our own script averages over energy, so counts and shares are approximate.", "A shell's centre is the mean energy of the middle 80% of its filled states, over all its element's atoms, and its marks are the means around their 10% and 90% points. Its count includes its share of the bonds, so a formally empty shell has one too.", "Energies are from the Fermi level, and states are counted down to −12 eV, or −17 for Sm 5d, Ge 4s and Ge 4p. A shell may have gaps between its marks, so its centre is a mean and needn't be a level. Weight in a distant band can pull a mark far out, and the centre too.", "Densities of states are of both spins, and are converged to about 5%, except beside narrow peaks and in dips. Those at the Fermi level are averaged over about 0.1 eV, so beside a steep edge they take in its tail.", "The rest of the states lies in shells that aren't named, such as most elements' outer s, or in no orbital, as between the atoms. Most metals' empty p shells aren't projected on, so their neighbours' counts and shares take in part of that weight.", "The d shell of Sm is wide enough to take in part of the neighbours' states, so its weight in the filled states and at the Fermi level can be too high.", "The remaining notes are on the crystal's structure and ground state.", "Sm is calculated as trivalent, with its 4f electrons held in the core, so their moment and levels are left out. Its PAW file is pslibrary's, regenerated with an added f projector that was set by agreement with VASP.", "r²SCAN can give a metal moments that are too large, or that the real one lacks, and can choose the wrong order.", "r²SCAN's large moments on Mn made several metals' volumes over 5% too large in our tests."], "caution": "The crystal's structure or ground state is in some doubt; see the notes after the results.", "values": {"filled_shells": {"Sm 5d": {"electrons_per_atom": 2.2, "centre_eV": -2.68, "lower_mark_eV": -7.8, "upper_mark_eV": -0.4}, "Mn 3d": {"electrons_per_atom": 5.6, "centre_eV": -3.14, "lower_mark_eV": -4.4, "upper_mark_eV": -1.1}, "Ge 4s": {"electrons_per_atom": 1.4, "centre_eV": -9.26, "lower_mark_eV": -10.7, "upper_mark_eV": -4.8}, "Ge 4p": {"electrons_per_atom": 3.3, "centre_eV": -3.21, "lower_mark_eV": -5.8, "upper_mark_eV": -1.1}}, "states_at_the_fermi_level_per_eV_per_atom": 0.47, "mean_states_per_eV_per_atom_in_ranges_from_the_fermi_level": {"−1.5 to 0 eV": 0.46, "−0.3 to 0 eV": 0.52, "0 to 0.3 eV": 0.36, "0 to 1.5 eV": 0.67}, "shares_at_the_fermi_level_percent": {"Mn 3d": 45, "Sm 5d": 29, "Ge 4p": 15, "Ge 4s": 2, "the rest": 8}, "states_at_the_fermi_level_per_eV_per_atom_of_its_element": {"Sm 5d": 0.67, "Mn 3d": 0.53, "Ge 4s": 0.029, "Ge 4p": 0.18}}, "structure": {"cell": {"a": 4.128, "c": 10.905}, "sites": [["Sm", "2a", 0, 0, 0], ["Mn", "4d", 0, 0.5, 0.25], ["Ge", "4e", 0, 0, 0.3831]], "relaxed_in": "r²SCAN", "starting_structure": "a calculated one from the Materials Project"}, "ground_state": {"method": "r²SCAN", "program": "our DFT code", "energy_above_hull_meV_per_atom": 0, "magnetic_order_without_4f_moments": "antiferromagnetic"}, "notes_on_the_results": {"notes": ["Within 1.5 eV of the Fermi level the density of states, per eV and atom and averaged over about 0.1 eV, is highest (1.27) at the upper end of that range. Within 1.5 eV of the Fermi level it is lowest (0.32) at +0.10 eV.", "The remaining notes are on the crystal's structure and ground state.", "In its magnetic order, a distortion shifts atoms by up to 0.03 Å, which is averaged out in the structure that is given."]}, "run_times": {"this_property": ["Our DFT code, r²SCAN single point with density of states (20 atoms, 243 k-points, 768-point k-mesh for the density of states, spin-polarised): 71 s on 16 vCPUs (AMD EPYC)."]}}